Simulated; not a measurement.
{"series": "About 7.5 foreign atoms per nm² between two crystals of Ru(0001)", "what_changes": "their element", "about": "These values are gathered from the members' own records, and the series may have further members that aren't given here. A pair of members is compared in the methods that have both. The methods disagree on it if two put it in opposite orders, each by more than any stated margin, and it's otherwise too close to tell if one is within that margin. Signs are counted likewise. A percentage is null where the mean size is within the margin. Agreement between methods doesn't show that they're right.", "quantities": [{"quantity": "the specific resistance at 300 K, in fΩ m²", "methods_and_checks": ["Landauer transmission at zero bias between perfect leads, by plane-wave DFT, with every method on one structure. The value is 1/G − (1/G₁ + 1/G₂)/2, where G₁ and G₂ are the ballistic conductances of the two leads alone. A join with foreign atoms is in the lowest form that was found with the conductors' faces free to rearrange, and not as a process would leave it. Leads of one conductor are aligned or twinned, so their clean join has no ordinary grain boundary and little or no resistance, whereas two conductors' has its own. Its values can differ twofold between nearly tied forms, or between repeats. This method missed its lab check. On sharp joins of 27 pairs of elemental metals, the main method differed from the resistances measured in cold, mostly sputtered multilayers by a factor of 1.8 on average, with 16 too high, and several off by over threefold. A magnet counted by a quarter of the sum of its two spins' resistances. Without the 4 pairs that mix most in those samples the mean factor was 1.6. Where two pairs' measurements differ by over 75%, it ordered them rightly 83% of the time. Through a layer of h-BN it was many orders of magnitude under the one measurement, whose transferred sheet may not have been in clean contact. We found no usable measurement for a conducting liner, a residue or a compound's join."], "members": [{"member": "B", "note": "It has 7.0 per nm². From the bottom up, the repeat's layers of atoms around the B are 9 Ru / 9 Ru / 4 B / 9 Ru / 9 Ru, with 2.1, 1.3, 1.3 and 2.1 Å between their mean heights. The plane there that the fewest bonds between the leads' atoms cross has 22% as many as in the lower crystal, counting a bond as fading from 2.72 to 3.04 Å. Other forms, in r²SCAN: 0.467 (0.02 J/m² higher) and 0.466 (0.04 J/m² higher).", "r²SCAN": 0.511, "PBEsol": 0.498, "LAK": 0.531}, {"member": "C", "note": "It has 7.0 per nm². From the bottom up, the repeat's layers of atoms around the C are 9 Ru / 9 Ru / 4 C / 9 Ru / 9 Ru, with 2.1, 1.2, 1.2 and 2.1 Å between their mean heights. The plane there that the fewest bonds between the leads' atoms cross has 35% as many as in the lower crystal, counting a bond as fading from 2.72 to 3.04 Å. Other forms, in r²SCAN: 0.48 (0.03 J/m² higher) and 0.49 (0.09 J/m² higher).", "r²SCAN": 0.51, "PBEsol": 0.5, "LAK": 0.526}, {"member": "Cl", "note": "It has 7.0 per nm². From the bottom up, the repeat's layers of atoms around the Cl are 9 Ru / 9 Ru / 4 Cl + 3 Ru / 9 Ru / 9 Ru, with 2.1, 2.2, 2.2 and 2.1 Å between their mean heights. The plane there that the fewest bonds between the leads' atoms cross has 30% as many as in the lower crystal, counting a bond as fading from 2.72 to 3.04 Å. Other forms, in r²SCAN: 1.31 (0.07 J/m² higher) and 1.31 (0.07 J/m² higher).", "r²SCAN": 0.953, "PBEsol": 0.895, "LAK": 1.02}, {"member": "F", "note": "It has 7.0 per nm². From the bottom up, the repeat's layers of atoms around the F are 9 Ru / 9 Ru / 6 Ru + 4 F (over 0.8 Å) / 9 Ru / 9 Ru, with 2.1, 2.2, 2.2 and 2.1 Å between their mean heights. The plane there that the fewest bonds between the leads' atoms cross has 55% as many as in the lower crystal, counting a bond as fading from 2.72 to 3.04 Å. Other forms, in r²SCAN: 0.496 (0.03 J/m² higher) and 0.541 (0.10 J/m² higher).", "r²SCAN": 0.653, "PBEsol": 0.642, "LAK": 0.67}, {"member": "H", "note": "It has 7.0 per nm². From the bottom up, the repeat's layers of atoms around the H are 9 Ru / 9 Ru / 1 H / 9 Ru / 9 Ru / 3 H / 9 Ru / 9 Ru, with 2.1, 1.1, 1.1, 2.1, 1.1, 1.1 and 2.1 Å between their mean heights. The plane there that the fewest bonds between the leads' atoms cross has 98% as many as in the lower crystal, counting a bond as fading from 2.72 to 3.04 Å. Other forms, in r²SCAN: 0.0677 (0.00 J/m² higher) and 0.0692 (0.00 J/m² higher).", "r²SCAN": 0.0736, "PBEsol": 0.0732, "LAK": 0.0755}, {"member": "N", "note": "It has 7.0 per nm². From the bottom up, the repeat's layers of atoms around the N are 9 Ru / 9 Ru / 4 N / 9 Ru / 9 Ru, with 2.1, 1.3, 1.3 and 2.1 Å between their mean heights. The plane there that the fewest bonds between the leads' atoms cross has 28% as many as in the lower crystal, counting a bond as fading from 2.72 to 3.04 Å. Other forms, in r²SCAN: 0.539 (0.04 J/m² higher) and 0.759 (0.07 J/m² higher).", "r²SCAN": 0.572, "PBEsol": 0.561, "LAK": 0.59}, {"member": "O", "note": "It has 7.0 per nm². From the bottom up, the repeat's layers of atoms around the O are 9 Ru / 9 Ru / 1 O / 8 Ru / 2 O / 8 Ru / 1 O / 9 Ru / 9 Ru, with 2.1, 1.1, 1.0, 1.1, 1.1, 1.0, 1.1 and 2.1 Å between their mean heights. The plane there that the fewest bonds between the leads' atoms cross has 81% as many as in the lower crystal, counting a bond as fading from 2.72 to 3.04 Å. Other forms, in r²SCAN: 0.56 (0.12 J/m² higher) and 0.469 (0.14 J/m² higher).", "r²SCAN": 0.438, "PBEsol": 0.44, "LAK": 0.44}, {"member": "S", "note": "It has 7.0 per nm². From the bottom up, the repeat's layers of atoms around the S are 9 Ru / 5 Ru + 4 S / 9 Ru, with 2.2 and 2.2 Å between their mean heights. The plane there that the fewest bonds between the leads' atoms cross has 53% as many as in the lower crystal, counting a bond as fading from 2.72 to 3.04 Å. Other forms, in r²SCAN: 0.632 (0.06 J/m² higher) and 0.651 (0.06 J/m² higher).", "r²SCAN": 0.772, "PBEsol": 0.768, "LAK": 0.782}, {"member": "Si", "note": "It has 7.0 per nm². From the bottom up, the repeat's layers of atoms around the Si are 9 Ru / 9 Ru / 8 Ru + 1 Si / 6 Ru + 3 Si / 9 Ru / 9 Ru, with 2.1, 2.1, 2.1, 2.1 and 2.1 Å between their mean heights. The plane there that the fewest bonds between the leads' atoms cross has 56% as many as in the lower crystal, counting a bond as fading from 2.72 to 3.04 Å. Other forms, in r²SCAN: 0.721 (0.04 J/m² higher) and 0.652 (0.08 J/m² higher).", "r²SCAN": 0.756, "PBEsol": 0.756, "LAK": 0.762}], "agreement": {"margin": 0.02, "all methods": {"on_each_member's_sign": {"agree": 9, "disagree": 0}, "on_each_pair's_order": {"agree": 34, "disagree": 0, "too_close_to_tell": 2}}, "PBEsol against r²SCAN": {"on_each_member's_sign": {"agree": 9, "disagree": 0}, "on_each_pair's_order": {"agree": 34, "disagree": 0, "too_close_to_tell": 2}, "mean_difference": -0.0117, "mean_absolute_difference_as_percent_of_the_mean_size": 2.1, "mean_absolute_difference_in_changes_between_members_as_percent_of_their_mean_size": 6.0}, "LAK against r²SCAN": {"on_each_member's_sign": {"agree": 9, "disagree": 0}, "on_each_pair's_order": {"agree": 34, "disagree": 0, "too_close_to_tell": 2}, "mean_difference": 0.0175, "mean_absolute_difference_as_percent_of_the_mean_size": 3.0, "mean_absolute_difference_in_changes_between_members_as_percent_of_their_mean_size": 6.7}}}, {"quantity": "the least work of separation that was found, with the foreign atoms free to take either face, in J/m²", "methods_and_checks": ["Plane-wave DFT, at 0 K, with the other methods as single points. A join with foreign atoms is in the lowest form that was found with the conductors' faces free to rearrange, and not as a process would leave it. Leads of one conductor are aligned or twinned, so their clean join has no ordinary grain boundary and little or no resistance, whereas two conductors' has its own. Its values can differ twofold between nearly tied forms, or between repeats. The work of separation is the least that was found for a cut at the join, with the foreign atoms free to take any place on either face, so a fast crack may need more. The leads' atoms only relax after each such move, though that can rebuild a face. None comes from or goes to the bulk on parting, so the faces keep any vacancies of the join. Works of adhesion missed our lab check, on 12 similar pairs, nearly all with Cu. Clean cells at 0 K differed from the measurements, most of which were made hot, by 99% of their size on average (10 too high)."], "members": [{"member": "B", "note": "It has 7.0 per nm². From the bottom up, the repeat's layers of atoms around the B are 9 Ru / 9 Ru / 4 B / 9 Ru / 9 Ru, with 2.1, 1.3, 1.3 and 2.1 Å between their mean heights. The plane there that the fewest bonds between the leads' atoms cross has 22% as many as in the lower crystal, counting a bond as fading from 2.72 to 3.04 Å.", "r²SCAN": 5.12, "PBEsol": 5.54, "RPBE": 4.41}, {"member": "C", "note": "It has 7.0 per nm². From the bottom up, the repeat's layers of atoms around the C are 9 Ru / 9 Ru / 4 C / 9 Ru / 9 Ru, with 2.1, 1.2, 1.2 and 2.1 Å between their mean heights. The plane there that the fewest bonds between the leads' atoms cross has 35% as many as in the lower crystal, counting a bond as fading from 2.72 to 3.04 Å.", "r²SCAN": 4.66, "PBEsol": 5.2, "RPBE": 3.9}, {"member": "Cl", "note": "It has 7.0 per nm². From the bottom up, the repeat's layers of atoms around the Cl are 9 Ru / 9 Ru / 4 Cl + 3 Ru / 9 Ru / 9 Ru, with 2.1, 2.2, 2.2 and 2.1 Å between their mean heights. The plane there that the fewest bonds between the leads' atoms cross has 30% as many as in the lower crystal, counting a bond as fading from 2.72 to 3.04 Å.", "r²SCAN": 1.44, "PBEsol": 1.75, "RPBE": 0.69}, {"member": "F", "note": "It has 7.0 per nm². From the bottom up, the repeat's layers of atoms around the F are 9 Ru / 9 Ru / 6 Ru + 4 F (over 0.8 Å) / 9 Ru / 9 Ru, with 2.1, 2.2, 2.2 and 2.1 Å between their mean heights. The plane there that the fewest bonds between the leads' atoms cross has 55% as many as in the lower crystal, counting a bond as fading from 2.72 to 3.04 Å.", "r²SCAN": 2.79, "PBEsol": 2.96, "RPBE": 1.89}, {"member": "H", "note": "It has 7.0 per nm². From the bottom up, the repeat's layers of atoms around the H are 9 Ru / 9 Ru / 1 H / 9 Ru / 9 Ru / 3 H / 9 Ru / 9 Ru, with 2.1, 1.1, 1.1, 2.1, 1.1, 1.1 and 2.1 Å between their mean heights. The plane there that the fewest bonds between the leads' atoms cross has 98% as many as in the lower crystal, counting a bond as fading from 2.72 to 3.04 Å.", "r²SCAN": 4.59, "PBEsol": 5.02, "RPBE": 3.83}, {"member": "N", "note": "It has 7.0 per nm². From the bottom up, the repeat's layers of atoms around the N are 9 Ru / 9 Ru / 4 N / 9 Ru / 9 Ru, with 2.1, 1.3, 1.3 and 2.1 Å between their mean heights. The plane there that the fewest bonds between the leads' atoms cross has 28% as many as in the lower crystal, counting a bond as fading from 2.72 to 3.04 Å.", "r²SCAN": 3.14, "PBEsol": 3.55, "RPBE": 2.3}, {"member": "O", "note": "It has 7.0 per nm². From the bottom up, the repeat's layers of atoms around the O are 9 Ru / 9 Ru / 1 O / 8 Ru / 2 O / 8 Ru / 1 O / 9 Ru / 9 Ru, with 2.1, 1.1, 1.0, 1.1, 1.1, 1.0, 1.1 and 2.1 Å between their mean heights. The plane there that the fewest bonds between the leads' atoms cross has 81% as many as in the lower crystal, counting a bond as fading from 2.72 to 3.04 Å. On parting, 1 Ru of the leads moved by over 1 Å (up to 2.7), and the work includes whatever that rebuilding gains.", "r²SCAN": 3.41, "PBEsol": 3.69, "RPBE": 2.53}, {"member": "S", "note": "It has 7.0 per nm². From the bottom up, the repeat's layers of atoms around the S are 9 Ru / 5 Ru + 4 S / 9 Ru, with 2.2 and 2.2 Å between their mean heights. The plane there that the fewest bonds between the leads' atoms cross has 53% as many as in the lower crystal, counting a bond as fading from 2.72 to 3.04 Å. On parting, 1 Ru of the leads moved by over 1 Å (up to 1.7), and the work includes whatever that rebuilding gains.", "r²SCAN": 2.93, "PBEsol": 3.39, "RPBE": 2.2}, {"member": "Si", "note": "It has 7.0 per nm². From the bottom up, the repeat's layers of atoms around the Si are 9 Ru / 9 Ru / 8 Ru + 1 Si / 6 Ru + 3 Si / 9 Ru / 9 Ru, with 2.1, 2.1, 2.1, 2.1 and 2.1 Å between their mean heights. The plane there that the fewest bonds between the leads' atoms cross has 56% as many as in the lower crystal, counting a bond as fading from 2.72 to 3.04 Å.", "r²SCAN": 4.64, "PBEsol": 4.98, "RPBE": 3.9}], "agreement": {"margin": 0.05, "all methods": {"on_each_member's_sign": {"agree": 9, "disagree": 0}, "on_each_pair's_order": {"agree": 34, "disagree": 0, "too_close_to_tell": 2}}, "PBEsol against r²SCAN": {"on_each_member's_sign": {"agree": 9, "disagree": 0}, "on_each_pair's_order": {"agree": 34, "disagree": 0, "too_close_to_tell": 2}, "mean_difference": 0.373, "mean_absolute_difference_as_percent_of_the_mean_size": 10.3, "mean_absolute_difference_in_changes_between_members_as_percent_of_their_mean_size": 9.3}, "RPBE against r²SCAN": {"on_each_member's_sign": {"agree": 9, "disagree": 0}, "on_each_pair's_order": {"agree": 34, "disagree": 0, "too_close_to_tell": 2}, "mean_difference": -0.786, "mean_absolute_difference_as_percent_of_the_mean_size": 21.6, "mean_absolute_difference_in_changes_between_members_as_percent_of_their_mean_size": 5.6}}}]}